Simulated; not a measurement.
{"formula": "Ba2Si", "space_group": "Pnma", "property": "point defect", "of": {"defect": "interstitial Si"}, "method": {"name": "DD-RSH-CAM supercell at one k-point, with the atoms held where r²SCAN left them after a search in PBEsol, and corrected for its size", "program": "VASP 6.6.1, with our DFT code for the band gap and the permittivities, and pydefect 0.10.1 for the correction"}, "notes": ["Charges from +4 to 0 were calculated, in a supercell of 48 atoms whose images lie 13.2 Å apart. There, at one mean-value k-point, away from Γ, VASP relaxed 22 defect structures with PBEsol, and then, with r²SCAN, the best at each charge that the defect held. A relaxation stops, often at its first step in the second functional, once it is predicted to gain under 4 meV more in the first or 8 meV in the second, and that gain is counted. One that runs out of steps may have up to 50 meV left. The size correction (after Kumagai and Oba) uses a static permittivity of 26 to 39 by axis, from our DFT code's perturbation theory with r²SCAN. That functional gives this crystal a direct gap of only 0.16 eV, so the permittivity is a rough one, from a coarse k-mesh that avoids the points of high symmetry.", "Each charge's spin was chosen at a k-point that splits degenerate levels, and in PBEsol unless another came close there, so a higher one may be the true one. Only its likeliest places were calculated, so a lower one may have been missed. Only the nearest neighbours are listed, so longer bonds may be left out."], "caution": "Some of these results are doubtful; see the notes after them.", "values": {"host_band_gap_eV": 0.18, "stable_charges": [2, 1, 0], "further_charges_may_be_stable": true, "transition_levels": [{"charges": "+2/+1", "above_valence_band_eV": 0.05, "below_conduction_band_eV": 0.13}, {"charges": "+1/0", "above_valence_band_eV": null, "below_conduction_band_eV": null}]}, "structure": {"cell": {"a": 8.465, "b": 5.411, "c": 10.121}, "sites": [["Ba", "4c", 0.0189, 0.25, 0.1715], ["Ba", "4c", 0.1464, 0.25, 0.5835], ["Si", "4c", 0.2492, 0.25, 0.9003]], "relaxed_in": "r²SCAN", "starting_structure": "a calculated one from the Materials Project"}, "ground_state": {"method": "r²SCAN", "program": "our DFT code", "energy_above_hull_meV_per_atom": 0, "magnetic_order": "none"}, "notes_on_the_results": {"notes": ["Those differ slightly, which adds to the error of any difference between the runs, and can by itself fail a check.", "VASP then ran DD-RSH-CAM on three of the defect's structures and on the perfect cell, with the atoms held. Those are the states that were stable in r²SCAN or might become so, and the hybrid hasn't tested any other charge. The valence-band top is the perfect cell's highest level, moved by r²SCAN's step from its k-point to the true top, and the gap of 0.2 eV is DD-RSH-CAM's by our DFT code. DD-RSH-CAM's share of exact exchange falls from 100% at short range to 6% at long range, which is the inverse of the crystal's electronic permittivity, and is half way between at 0.4 Å.", "As the Fermi level rises through the gap, the defect's charge goes from +2 to +1, then 0. (+2/+1) lies 0.05 eV above the valence-band top and 0.13 eV below the conduction-band bottom. (+1/0) isn't settled: at a charge of 0, a further electron may well be held like the one before it, but this method can't show by how much. It isn't known whether the defect can turn negative.", "Counting from the valence-band top, the study from r²SCAN's energies, in HSE06's gap of 0.3 eV, has (+2/+1) at 0.13 eV; (+1/0) not settled. That puts (+2/+1) 0.17 eV below HSE06's conduction-band bottom.", "At a charge of +2, it has 2 Si at 2.32 to 2.38 Å. At a charge of +1, with one unpaired electron and 46% of the atoms' spin on one Si and two Ba, it has 2 Si at 2.35 to 2.41 Å.", "That near the valence-band top, and at so high a charge, (+2/+1) may not lie in the gap at all, given the error of the correction for the cell's size. Not every starting structure settled in the search for a distortion that traps an electron at a charge of +2, so a lower state at a charge of +1 may have been missed.", "These further numbers aren't settled. By DD-RSH-CAM's own states, at +2, +1 and 0, (+1/0) lies 0.06 eV inside the conduction band.", "The remaining notes are on the crystal's structure and ground state.", "In r²SCAN, a gap as narrow as this crystal's is often half the real one, or less."], "on_the_method": {"known_error": "This sort of defect wasn't checked systematically, but donors' levels deeper than 0.1 eV were 0.4 eV from measured ones on average, and anion vacancies' 0.2 eV."}}, "run_times": {"this_property": ["Our DFT code, r²SCAN DFPT permittivity and Born charges with their ground state (12 atoms, 90 k-points, further k-points of its own for the field's response): 3.1 min on 16 vCPUs (Intel Xeon).", "Our DFT code, RPA@r²SCAN dielectric matrix at one q-point with its ground state (12 atoms, 2 k-points, 1,934 empty bands, 150 eV screening cutoff): 4.4 min on 16 vCPUs (Intel Xeon).", "Our DFT code, DD-RSH-CAM single point (12 atoms, 32 k-points): 52 s on 32 vCPUs (AMD EPYC).", "Our DFT code, DD-RSH-CAM's screened stand-in single point with band energies, 2 runs (12 atoms, 32 k-points): 72 s (bands at 4 k-points) and 80 s (bands at 2 k-points) on 32 vCPUs (AMD EPYC).", "Our DFT code, r²SCAN single point, 2 runs (12 atoms): 10 s (24 k-points) and 18 s (90 k-points) on 4 vCPUs (Intel Xeon).", "Our DFT code, HSE06 single point with band energies, 2 runs (12 atoms, 32 k-points): 69 s (bands at 2 k-points) and 92 s (bands at 4 k-points) on 32 vCPUs (Intel Xeon).", "Our DFT code, r²SCAN single point with band energies (12 atoms, 54 k-points, bands at 4 k-points): 15 s on 4 vCPUs (Intel Xeon).", "Our DFT code, r²SCAN DFPT permittivity and Born charges with their ground state (12 atoms, 24 k-points): 3.1 min on 16 vCPUs (Intel Xeon).", "Our DFT code, r²SCAN DFPT Γ-point phonons with their ground state (12 atoms, 24 k-points): 5.2 min on 16 vCPUs (Intel Xeon).", "pydefect, finite-size charge corrections, 19 runs: 2 to 3 s each on 4 vCPUs, summing to 42 s.", "Its runs, timed or not, include those on the perfect crystal, and the semilocal search for the defect's structures."]}}